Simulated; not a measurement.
{"formula": "ScIrPdSn", "space_group": "F-43m", "property": "plasma frequency and Fermi velocity", "method": {"name": "r²SCAN", "program": "The DFT code and BoltzTraP2 26.3.1", "known_error": "In our tests on 28 metals, its plasma frequencies missed the measured ones by 13% in the median and were mostly too high, most of all in the magnets Fe and FeSn, at 1.7 and 2.6 times the measured."}, "notes": ["BoltzTraP2 interpolated the bands from 104 irreducible k-points. The sums over the Fermi surface are at 300 K, without spin–orbit coupling. The plasma frequency is Drude's, unscreened. All electrons are taken to have one mean free path λ, which isn't calculated. Correlations that make electrons heavier are left out."], "structure": {"cell": {"a": 6.487}, "sites": [["Sc", "4a", 0, 0, 0], ["Ir", "4c", 0.25, 0.25, 0.25], ["Pd", "4d", 0.75, 0.75, 0.75], ["Sn", "4b", 0.5, 0.5, 0.5]], "relaxed_in": "r²SCAN", "starting_structure": "a calculated one from the Alexandria database"}, "values": {"plasma_frequency_eV": 5.29, "rms_fermi_velocity_1e5_m_per_s": 5.53, "resistivity_times_mean_free_path_1e-16_ohm_m2": 10.5}, "ground_state": {"method": "r²SCAN", "program": "dft", "energy_above_hull_meV_per_atom": 50, "magnetic_order": "none"}, "notes_on_the_results": {"notes": ["On their own k-mesh, these sums have 0.60 states per eV and atom at the Fermi level."]}, "run_times": {"this_property": ["r²SCAN single point with band energies, 3 runs (4 atoms, 9×9×9 k-mesh): from 8 s (bands at 47 k-points) to 13 s (bands at 320 k-points) on 4 vCPUs, summing to 32 s.", "BoltzTraP2, band interpolation and Boltzmann transport, 2 runs (4 atoms, 3 bands): 8 s (104 irreducible k-points) and 9 s (47 irreducible k-points) on 4 vCPUs (Intel Xeon).", "Together these used 3.3 vCPU-minutes."]}}